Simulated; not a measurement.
{"formula": "La4O4Se2S", "space_group": "Amm2", "property": "surface energy and band edges", "of": {"face": "(1 0 2)", "terminations": ["half a plane of Se, with O at 0.30 Å beneath it as cut", "half a plane of Se, with O at 1.01 Å beneath it as cut"]}, "method": {"name": "r²SCAN on a slab", "program": "dft"}, "notes": ["The cut leaves half of one plane on each side, and a face that ends in a whole plane can have very different values.", "The cut breaks 9.1 La–Se (3.20 to 3.22 Å), 4.6 La–O (2.39 to 2.40 Å), 4.6 La–S (3.27 Å) and 1.1 Se–Se (2.48 Å) bonds per nm², besides 1.1 Se–S (3.08 Å) contacts, for the two new faces together.", "The slab's two sides differ, so its energy and stress are their means, and any pair of numbers is in the order of the terminations.", "The slab is bare and stoichiometric. A learned potential (PET-OMat) chose its cut.", "The remaining notes are on the crystal's structure and ground state.", "The gap in r²SCAN is typically 20 to 30% too narrow, by our tests."], "caution": "Some of these results are doubtful; see the notes after them.", "structure": {"cell": {"a": 8.497, "b": 4.082, "c": 13.141}, "sites": [["La", "2a", 0, 0, 0], ["La", "2b", 0.5, 0, 0.0249], ["La", "4c", 0.2326, 0, 0.6913], ["O", "2a", 0, 0, 0.5889], ["O", "2b", 0.5, 0, 0.6232], ["O", "4c", 0.2415, 0, 0.0948], ["Se", "4c", 0.3543, 0, 0.3633], ["S", "2a", 0, 0, 0.3149]], "relaxed_in": "r²SCAN", "starting_structure": "a calculated one, made by putting other elements into a structure from the Materials Project or the Crystallography Open Database and relaxing it with the learned potential PET-OMat", "slab": {"atoms": 66, "thickness_A": 15.6, "surface_cell": {"a": 8.16, "b": 10.93, "gamma": 79.2}}}, "values": {"mean_surface_energy_J_per_m2": null, "ionisation_energy_eV": null, "electron_affinity_eV": null}, "ground_state": {"method": "r²SCAN", "program": "dft", "energy_above_hull_meV_per_atom": 2, "magnetic_order": "none"}, "notes_on_the_results": {"notes": ["As cut, the slab has an electric field inside, from a polar cut or from charge that passes between its sides, and it wasn't relaxed. Another termination of this face needn't have one. Such a field tilts a slab's levels, and makes its energy depend on its thickness. So its figures are unreliable, and none is given as a value."], "on_the_method": {"known_error": "None applies, since it gives no value."}}, "run_times": {"this_property": ["The learned potential PET-OMat, first guess at the structure, which DFT may not use (11 atoms): 8 s on 4 vCPUs (AMD EPYC).", "The learned potential PET-OMat, screening and relaxations of candidate slabs, 5 runs (at most 128 atoms): from 42 s (1 face) to 5.1 min (13 faces) on 16 vCPUs, summing to 9.8 min.", "r²SCAN single point, 21 runs: from 20 s (33 atoms, 15 k-points, cell with vacuum) to 12 min (110 atoms, 28 k-points, cell with vacuum) on 16 vCPUs, summing to 45 min.", "r²SCAN single point, 12 runs: from 13 s (11 atoms, 45 k-points) to 1.8 min (33 atoms, 10 k-points, cell with vacuum) on 4 vCPUs, summing to 6.9 min.", "r²SCAN relaxation in a fixed cell (44 atoms, 8 k-points, cell with vacuum, 7 steps): 89 s on 4 vCPUs (AMD EPYC 9R45).", "r²SCAN relaxation in a fixed cell, 3 runs (cell with vacuum): from 66 s (66 atoms, 8 k-points, 7 steps) to 2.0 min (88 atoms, 4 k-points, 6 steps) on 16 vCPUs (Intel Xeon), summing to 4.2 min.", "r²SCAN single point with band energies, 2 runs (cell with vacuum): 2.5 min (66 atoms, 10 k-points, bands at 21 k-points) and 4.6 min (88 atoms, 6 k-points, bands at 14 k-points) on 16 vCPUs (Intel Xeon).", "r²SCAN single point with band energies, 2 runs (11 atoms, bands at 1 k-point): 8 s (48 k-points) and 9 s (45 k-points) on 4 vCPUs (Intel Xeon).", "HSE06 single point with band energies (11 atoms, 48 k-points, bands at 1 k-point): 32 s on 16 vCPUs (AMD EPYC).", "HSE06 single point, 2 runs (cell with vacuum): 73 s (55 atoms, 2 k-points) and 78 s (44 atoms, 3 k-points) on 16 vCPUs (Intel Xeon).", "Together these used 19 vCPU-hours.", "These runs were for 8 cuts of its faces together."]}}